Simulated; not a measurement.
{"formula": "Ca3PdAl3", "space_group": "C2/m", "property": "electric field gradients and quadrupole couplings", "method": {"name": "r²SCAN", "program": "our DFT code", "known_error": "In our tests on 74 crystals, 83 quadrupole couplings of various elements lay typically 10% from the measured ones, and within 25% four times in five, though small ones can be far off."}, "notes": ["The gradients are for atoms at rest. Vzz is the tensor's principal value of largest size. A coupling is the size of eQVzz/h, for the isotope's tabulated quadrupole moment Q (Stone, IAEA, INDC(NDS)-0833, 2021). A site's number counts its element's sites in the structure's order.", "The gradient at Pd is what is left of large parts that cancel. In our repeats of gradients over 0.3 × 10²¹ V/m² that passed our other checks, our DFT code's and VASP's sizes differed by over a quarter at 3 of 36 sites of Pd and 12 of 55 of Pt."], "caution": "Some of these results are doubtful; see the notes after them.", "values": {"sites": {"Ca1": {"Vzz_1e21_V_per_m2": 1.7, "asymmetry": 0.93, "isotope": "43Ca", "quadrupole_coupling_size_MHz": 1.67, "highest_NQR_line_MHz": 0.325}, "Ca2": {"Vzz_1e21_V_per_m2": -1.1, "asymmetry": 0.63, "isotope": "43Ca", "quadrupole_coupling_size_MHz": 1.08, "highest_NQR_line_MHz": 0.222}, "Ca3": {"Vzz_1e21_V_per_m2": -0.72, "asymmetry": 0.38, "isotope": "43Ca", "quadrupole_coupling_size_MHz": 0.707, "highest_NQR_line_MHz": 0.149}, "Pd": {"Vzz_1e21_V_per_m2": -5.4, "asymmetry": 0.28, "isotope": "105Pd", "quadrupole_coupling_size_MHz": 86.1, "highest_NQR_line_MHz": 25.4}, "Al1": {"Vzz_1e21_V_per_m2": 1.94, "asymmetry": 0.34, "Vzz_axis": "at 67° to its shortest bond (to Pd)", "isotope": "27Al", "quadrupole_coupling_size_MHz": 6.87, "highest_NQR_line_MHz": 2.02}, "Al2": {"Vzz_1e21_V_per_m2": 2.45, "asymmetry": 0.19, "Vzz_axis": "along b", "isotope": "27Al", "quadrupole_coupling_size_MHz": 8.68, "highest_NQR_line_MHz": 2.59}, "Al3": {"Vzz_1e21_V_per_m2": 2.91, "asymmetry": 0.27, "Vzz_axis": "along b", "isotope": "27Al", "quadrupole_coupling_size_MHz": 10.3, "highest_NQR_line_MHz": 3.05}}}, "structure": {"cell": {"a": 11.526, "b": 4.123, "c": 15.475, "beta": 108.1}, "sites": [["Ca", "4i", 0.0089, 0, 0.3864], ["Ca", "4i", 0.1177, 0, 0.9227], ["Ca", "4i", 0.2467, 0, 0.2346], ["Pd", "4i", 0.2775, 0, 0.6193], ["Al", "4i", 0.3146, 0, 0.4631], ["Al", "4i", 0.4031, 0, 0.9224], ["Al", "4i", 0.4638, 0, 0.7655]], "relaxed_in": "r²SCAN", "starting_structure": "a calculated one from the Alexandria database"}, "ground_state": {"method": "r²SCAN", "program": "our DFT code", "energy_above_hull_meV_per_atom": 66, "magnetic_order": "none"}, "notes_on_the_results": {"notes": ["By Löwdin's projections, Al1's p orbital along the axis of Vzz holds 0.75 electrons, and the two across it 0.79 each on average; Al2's p orbital along the axis of Vzz holds 0.79 electrons, and the two across it 0.89 each on average; Al3's p orbital along the axis of Vzz holds 0.74 electrons, and the two across it 0.90 each on average. These counts move charge from anions to cations, so they compare only between sites with like neighbours, and to about 0.03 electron. In our tests an imbalance of under 0.2 electron followed the gradient poorly.", "At Ca1, Ca2, Ca3 and Pd, a coarser mesh of k-points may change the gradient by up to a quarter, or by 0.04 × 10²¹ V/m² where it is small.", "Where the asymmetry is near 1, Vzz's sign and axis say little."]}, "run_times": {"this_property": ["Our DFT code, r²SCAN single point with electric field gradients, 2 runs (14 atoms): 11 s (288 k-points) and 23 s (576 k-points) on 16 vCPUs (AMD EPYC).", "Our DFT code, r²SCAN single point (14 atoms, 288 k-points): 15 s on 16 vCPUs (AMD EPYC).", "Together these used 13 vCPU-minutes."]}}